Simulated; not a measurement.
{"formula": "Hf2Zn", "space_group": "I4/mmm", "property": "optical response and colour of a metal", "method": {"name": "r²SCAN", "program": "dft", "known_error": "In our tests on 21 metals, its reflectance near 633 nm missed the measured one by 4 percentage points in the median, but by 19 to 28 in copper, TiN and AuAl₂, and in an earlier test by 38 in VN."}, "notes": ["The spectrum is that of independent particles, without local fields or spin–orbit coupling. The free electrons' damping isn't calculated, but taken as 0.1 eV. The transitions between bands are smeared by 0.1 eV, and their lifetimes, which would smooth peaks and dips, are left out.", "A reflectance is a flat surface's at normal incidence, and the colour is that of its mirror reflection in daylight. They and ε are means over polarisations. The film is free-standing and has that mean ε, and the sunlight is AM1.5G. The sphere is far smaller than the wavelength, and a value for a range is a mean over photon energy.", "The lowest plasmon is taken as the first energy at which ε₁ rises through zero with an ε₂ under 2, or under 5 if that zero is sharp. The strongest peak of energy loss can lie far higher. Over 8 eV ε₁ often grazes zero, so the plasmon can be many eV wide, and another zero could have counted. Its energy hasn't been tested against measurement."], "values": {"unscreened_plasma_energy_of_free_electrons_eV": 4.3, "least_unscreened_plasma_energy_over_polarisations_eV": 3.3, "polarisation_of_plasmon_and_onset": "across c", "lowest_plasmon_eV": 15.97, "interband_onset_eV": null, "reflectance_percent": {"450 nm": 56, "550 nm": 53, "633 nm": 50, "650 nm": 50}, "permittivity_at_633_nm": {"ε1": 9.3, "ε2": 21}, "interband_ε2": {"0.5 eV": 19, "0.75 eV": 19, "1 eV": 23, "1.25 eV": 23, "1.5 eV": 16, "2 eV": 21, "3 eV": 19, "5 eV": 8.8}, "colour_CIELAB": {"L*": 77, "a*": 0, "b*": -3, "C*": 3}, "sunlight_absorbed_by_an_opaque_piece_percent": 47, "daylight_through_a_10_nm_film_percent": 20, "width_of_hyperbolic_range_eV": 0.0, "absorption_of_a_small_sphere_in_water_um2_per_um3": {"400 to 700 nm": 11, "700 to 1350 nm": 5.5}, "mean_interband_ε2_from_800_to_2500_nm": 20}, "structure": {"cell": {"a": 3.234, "c": 11.2}, "sites": [["Hf", "4e", 0, 0, 0.3416], ["Zn", "2a", 0, 0, 0]], "relaxed_in": "r²SCAN", "starting_structure": "a calculated one from the Materials Project"}, "ground_state": {"method": "r²SCAN", "program": "dft", "energy_above_hull_meV_per_atom": 0, "magnetic_order": "none"}, "notes_on_the_results": {"notes": ["The free electrons' plasma energy is 4.30 eV (4.7 across c and 3.3 along c). The plasmon is given for light polarised across c, where the crystal conducts best. That polarisation's ε₁ first rises through zero at 1.20 eV, but with an ε₂ of 19 that is too damped to count as a plasmon. The lowest zero that is sharp, or has little loss, is the plasmon at 15.97 eV.", "Up to 8 eV, the mean ε₂ of the transitions between bands has local peaks of 24 at 1.1 eV and 23 at 2.7 eV. For light polarised across c, the ε₂ of the transitions between bands is already over 1 at 0.3 eV, the lowest energy that is looked at, so no onset is given. A clear window, in which it stays under 1 just above the plasmon, is looked for only where the plasmon lies under 5 eV.", "At 633 nm, depending on the polarisation, it reflects 49% across c and 52% along c, a contrast of 3 points.", "Between 0.5 and 5 eV, a small sphere of it in water absorbs with its most prominent peak at 1.36 eV, where its cross-section for each volume is 6.9 μm² per μm³ and ε is 4.4 + 14i for the polarisation that absorbs most. By 5 eV that cross-section has risen further, to 53. The sphere's plasmon needs ε₁ near −3.5 and a small ε₂.", "From 0.55 eV to 1.19 eV, ε₁ is negative for one polarisation and positive for another, and that is the widest of several such stretches. But to count as hyperbolic it has to be larger in size than ε₂ in both, and no such range is 0.05 eV wide. Within that stretch it comes nearest at 0.79 eV, where ε is −6.0 + 21i across c and 7.9 + 26i along c."]}, "run_times": {"this_property": ["r²SCAN single point with independent-particle optics (3 atoms, 1,125 k-points, 28 empty bands): 2.7 min on 4 vCPUs (AMD EPYC)."]}}